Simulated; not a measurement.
{"formula": "Ca3CuGa3Si2", "space_group": "P-62m", "property": "relaxed structure and formation energy", "method": {"name": "r²SCAN", "program": "dft", "known_error": "On alloys and other crystals with few anions or none in our tests, it missed measured formation enthalpies by 0.05 eV per atom and volumes by 1.5% on average. Its competing phases and elements may have used any of our builds. Put on one zero, their energies agreed within 0.13 meV per atom in nine of ten, but about one magnetic run in fifty ended in another state."}, "notes": ["A learned potential took the relaxation's first steps, and DFT finished it. No distortion of lower symmetry was looked for, except any that an order of spins or orbitals brings, so the crystal may be unstable against one.", "The hull is built from a list of measured and predicted phases of these elements, in the same method. Most of those were relaxed by a learned potential and then loosely by DFT, which in a few left the potential's cell as it was.", "In our tests the cohesive energies of 22 transition metals missed by 0.4 eV per atom on average, and a compound carries its elements' errors in proportion.", "The states at the Fermi level are averaged over about 0.1 eV.", "The formation energy is relative to fcc Ca, fcc Cu, α-Ga and diamond Si.", "Our list of phases has no other structure of this formula, so none was compared."], "structure": {"cell": {"a": 6.891, "c": 4.309}, "sites": [["Ca", "3f", 0.4171, 0, 0], ["Cu", "1a", 0, 0, 0], ["Ga", "3g", 0.7601, 0, 0.5], ["Si", "2d", "1/3", "2/3", 0.5]], "relaxed_in": "r²SCAN", "before_relaxation": {"source": "a guess, made by putting other elements into a known structure and scaling its cell", "space_group": "P-62m", "cell": {"a": 6.938, "c": 4.397}, "sites": [["Ca", "3f", 0.4285, 0, 0], ["Cu", "1a", 0, 0, 0], ["Ga", "3g", 0.7614, 0, 0.5], ["Si", "2d", "1/3", "2/3", 0.5]]}}, "values": {"formation_energy_eV_per_atom": -0.455, "energy_above_hull_meV_per_atom": 109, "cohesive_energy_eV_per_atom": 3.57, "band_gap_eV": 0.0, "states_at_fermi_level_per_eV_per_atom": 0.18, "unenhanced_sommerfeld_coefficient_mJ_per_K2_per_mol_of_atoms": 0.43, "density_g_per_cm3": 4.21, "volume_Å3_per_atom": 19.69, "magnetic_order": "none", "dimensions_of_bonding": 3, "is_polar": false, "nearest_neighbours_Å": {"Ga–Si": 2.68, "Cu–Ga": 2.72, "Ca–Cu": 2.87}, "neighbours": {"Ca": "1 Cu at 2.87 Å, 4 Si at 2.99 Å, 6 Ga (2 at 3.20 and 4 at 3.30 Å) and 4 Ca at 3.58 Å", "Cu": "6 Ga at 2.72 Å and 3 Ca at 2.87 Å", "Ga": "2 Si at 2.68 Å, 2 Cu at 2.72 Å, 2 Ga at 2.86 Å and 6 Ca (2 at 3.20 and 4 at 3.30 Å)", "Si": "3 Ga at 2.68 Å and 6 Ca at 2.99 Å"}, "shortest_distances_of_other_pairs_Å": {"Si–Si": 3.98}, "lowest_mixture_of_other_formulas": [{"formula": "CaGa2", "space_group": "P6_3/mmc", "share_of_atoms": 0.474, "formation_energy_eV_per_atom": -0.601, "structure_is_from": "the Materials Project"}, {"formula": "Ca2CuSi3", "space_group": "Fmmm", "share_of_atoms": 0.386, "formation_energy_eV_per_atom": -0.568, "structure_is_by_analogy": true}, {"formula": "CaCu4Si", "space_group": "Cmmm", "share_of_atoms": 0.07, "formation_energy_eV_per_atom": -0.246, "structure_is_from": "our own calculations"}, {"formula": "Ca2GaSi", "space_group": "Amm2", "share_of_atoms": 0.07, "formation_energy_eV_per_atom": -0.604, "structure_is_from": "the Materials Project"}], "energy_above_that_mixture_meV_per_atom": 109}, "notes_on_the_results": {"notes": ["No moments survive from a start with parallel spins.", "Its electrons could fill whole bands, but these overlap the next by at least 1.31 eV."]}, "run_times": {"relaxation_and_ground_state": ["The learned potential PET-MAD, first guess at the structure, which DFT may not use (9 atoms): 8 s on 4 vCPUs (AMD EPYC).", "r²SCAN single point, 4 runs (9 atoms): from 10 s (200 k-points, light settings) to 22 s (588 k-points) on 4 vCPUs (AMD EPYC), summing to 57 s.", "r²SCAN relaxation, 2 runs (9 atoms): 12 s (324 k-points, 5 steps) and 13 s (588 k-points, 4 steps) on 16 vCPUs (AMD EPYC).", "r²SCAN single point with band energies (9 atoms, 324 k-points, bands at 130 k-points): 13 s on 16 vCPUs (AMD EPYC).", "Together these used 14 vCPU-minutes."]}}